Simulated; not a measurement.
{"formula": "W3Se4S2", "space_group": "P-6m2", "property": "relaxed structure and formation energy", "method": {"name": "r²SCAN+rVV10", "program": "our DFT code", "known_error": "On layered crystals in our tests, it missed measured formation enthalpies by 0.08 eV per atom and volumes by 1.9% on average. Its competing phases and elements may have used any of our builds. Put on one zero, their energies agreed within 0.13 meV per atom in nine of ten, but about one magnetic run in fifty ended in another state."}, "notes": ["A learned potential took the relaxation's first steps, and DFT finished it. No distortion of lower symmetry was looked for, except any that an order of spins or orbitals brings, so the crystal may be unstable against one.", "The values with spin–orbit coupling rest on a further run, with no atom moved. All the others leave it out. In our tests on six compounds, our DFT code and VASP differed by 0.01 eV per atom on average in the coupling's effect on the formation energy.", "The hull is built from a list of measured and predicted phases of these elements, in the same method. Most of those were relaxed by a learned potential and then loosely by DFT, which in a few left the potential's cell as it was.", "In our tests the cohesive energies of 22 transition metals missed by 0.4 eV per atom on average, and a compound carries its elements' errors in proportion.", "A label such as W1 counts that element's sites, in the structure's order.", "The formation energy is relative to bcc W, trigonal Se and orthorhombic S₈.", "With spin–orbit coupling a gap in r²SCAN+rVV10 is usually too narrow, so it needn't be nearer the real one than the gap without."], "caution": "Some of these results are doubtful; see the notes after them.", "structure": {"cell": {"a": 3.253, "c": 20.001}, "sites": [["W", "1a", 0, 0, 0], ["W", "2h", "1/3", "2/3", 0.3197], ["Se", "2g", 0, 0, 0.2356], ["Se", "2g", 0, 0, 0.4038], ["S", "2h", "1/3", "2/3", 0.0768]], "relaxed_in": "r²SCAN+rVV10", "before_relaxation": {"source": "a calculated one from the Alexandria database", "space_group": "P-6m2", "cell": {"a": 3.277, "c": 22.53}, "sites": [["W", "1a", 0, 0, 0], ["W", "2h", "1/3", "2/3", 0.3186], ["Se", "2g", 0, 0, 0.2431], ["Se", "2g", 0, 0, 0.394], ["S", "2h", "1/3", "2/3", 0.0685]]}}, "values": {"formation_energy_eV_per_atom": -0.694, "energy_above_hull_meV_per_atom": 21, "cohesive_energy_eV_per_atom": 5.38, "band_gap_eV": 0.75, "gap_is_direct": false, "least_direct_gap_eV": 0.87, "density_g_per_cm3": 8.44, "volume_Å3_per_atom": 20.37, "magnetic_order": "none", "formation_energy_with_spin_orbit_eV_per_atom": -0.67, "band_gap_with_spin_orbit_eV": 0.61, "least_direct_gap_with_spin_orbit_eV": 0.61, "dimensions_of_bonding": 2, "is_polar": false, "nearest_neighbours_Å": {"W–S": 2.43, "W–Se": 2.52}, "neighbours": {"W1": "6 S at 2.43 Å and 6 W at 3.25 Å [WS₆ trigonal prism]", "W2": "6 Se at 2.52 Å and 6 W at 3.25 Å [WSe₆ trigonal prism]", "Se1": "3 W at 2.52 Å", "Se2": "3 W at 2.52 Å", "S": "3 W at 2.43 Å"}, "lowest_mixture_of_other_formulas": [{"formula": "WSe2", "space_group": "P6_3/mmc", "share_of_atoms": 0.667, "formation_energy_eV_per_atom": -0.614, "structure_is_from": "the Materials Project"}, {"formula": "WS2", "space_group": "P6_3/mmc", "share_of_atoms": 0.333, "formation_energy_eV_per_atom": -0.916, "structure_is_from": "the Materials Project"}], "energy_above_that_mixture_meV_per_atom": 21}, "notes_on_the_results": {"notes": ["In a separate calculation of its elastic constants at 0 K, a strain lowered the structure's energy, so it came out mechanically unstable. These values are for it undistorted.", "Through its 6 S, W1 shares edges with 6 W. Through its 6 Se, W2 shares edges with 6 W.", "The strongest bonds, judged by their lengths, form layers, and the shortest contact between those is Se–S at 3.69 Å.", "No moments survive from a start with parallel spins.", "The band gap is indirect, from A to K. The least direct gap lies at H.", "At its size, the gap in r²SCAN+rVV10 is typically 20 to 40% too narrow, by our tests, and can be under half the real one."]}, "run_times": {"relaxation_and_ground_state": ["The learned potential PET-MAD, first guess at the structure, which DFT may not use (9 atoms): 10 s on 4 vCPUs (AMD EPYC).", "Our DFT code, r²SCAN+rVV10 single point, 2 runs (9 atoms): 12 s (128 k-points) and 20 s (98 k-points, spin-polarised) on 4 vCPUs (AMD EPYC).", "Our DFT code, r²SCAN+rVV10 relaxation (9 atoms, 98 k-points, 7 steps): 23 s on 4 vCPUs (AMD EPYC).", "Our DFT code, r²SCAN+rVV10 relaxation (9 atoms, 288 k-points, 2 steps): 9 s on 16 vCPUs (AMD EPYC).", "Our DFT code, r²SCAN+rVV10 single point with band energies (9 atoms, 200 k-points, bands at 79 k-points): 15 s on 16 vCPUs (AMD EPYC).", "Our DFT code, r²SCAN+rVV10 single point with band energies, 2 runs (9 atoms, 200 k-points): 14 s (bands at 6 k-points) and 17 s (bands at 27 k-points) on 4 vCPUs (AMD EPYC).", "Our DFT code, r²SCAN+rVV10+SOC single point with band energies, 2 runs (9 atoms, 128 k-points): 14 s (with a search for the band edges over many further k-points) and 16 s (bands at 11 k-points) on 16 vCPUs (AMD EPYC).", "Together these used 21 vCPU-minutes."]}}